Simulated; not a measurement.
{"material": "amorphous Zn₈₀Hf₂₀ oxide", "family": "amorphous oxide semiconductors", "design": {"base": "Zn", "second": "Hf", "second_percent": 20, "third": null, "third_percent": 0, "fourth": null, "fourth_percent": 0}, "nominal_atomic_percent": {"Hf": 9.09, "O": 54.55, "Zn": 36.36}, "method": "The learned potential PET-MAD-S 1.6 cooled 6 melts of about 99 atoms (starting temperature 3500 to 4100 K) at 78 to 91 K/ps, with its pressure corrected to DFT's, to 45% of their starting temperature, and then to 300 K in a few ps. r²SCAN+rVV10 then relaxed each glass's atoms and volume at 0 K. Springs kept the hot anions from pairing. So fast a quench leaves more disorder than a real glass has, and the composition may really crystallise or unmix. VASP then calculated the cells in r²SCAN+rVV10 at one k-point, without spin. A cell counts as relaxed if no force is over 0.15 eV/Å. A learned potential proposes how the ions follow a strain or a field, and directions in which it slides are pinned. That can leave one cell's modulus a fifth too high. The moduli are Voigt's averages, an upper bound. Neighbours are counted within 1.32 times the cation's usual distance to its three nearest anions, and their means are over the cations. The mean bond length averages each kind of bond's median. The formation energy is from the elements' crystals and molecules, whose runs had their own cutoff and k-meshes, with no correction. The electrons' responses are plain r²SCAN's. ε∞ is from our DFT code, by perturbation theory on a 3×3×3 mesh, with the cells as VASP had relaxed them. The ions' part of κ is VASP's, with Born charges from a finite field at one k-point. The spectrum is VASP's, of independent electrons on a 3×3×3 mesh, with the empty bands raised by HSE06's shift. Tauc's line is fitted where α is 30,000 to 200,000 per cm, and no gap is given where it ends well below the cells' lowest transitions. The index is at 633 nm, from our DFT code's ε∞, with that spectrum's dispersion.", "check_against_measurements": {"summary": "Against measurements on dense films and bulk glasses of oxides and oxynitrides, this method's mean error, and its root-mean-square error in a change, were: density 1% low and 5% (45 cases); Young's modulus 18% low and 21% (29 cases); index 1% high and 3% (34 cases); dielectric constant κ 3% low and 37% (76 cases); Tauc gap 13% low and 23% (31 cases, and 1 with no value). Over amorphous materials of all sorts, they were 1% high and 2% for 50 bond lengths, and 1% high and 13% for 53 coordination numbers. No formation energy or thermal conductivity was compared. Those cases had ε∞ from VASP's finite field at one k-point, so the index and κ with our DFT code's ε∞ haven't been compared with measurements.", "properties": {"density": {"bar": "met", "least_change_taken_as_resolved": "12%"}, "Young's modulus": {"bar": "missed, with an error in a change of 21% (23% among films), against a bar of 11% and 64% for predicting no change", "least_change_taken_as_resolved": "26%"}, "refractive index": {"bar": "missed, with an error in a change of 4.1% among films, against a bar of 3.5% and 19% for predicting no change", "least_change_taken_as_resolved": "7%"}, "dielectric constant κ": {"bar": "missed, with an error in a change of 37% (45% among films), against a bar of 15% and 90% for predicting no change", "least_change_taken_as_resolved": "57%"}, "mean bond length": {"bar": "missed, with an error in a change of 2.7% among films, against a bar of 2% and 22% for predicting no change", "least_change_taken_as_resolved": "4%"}, "mean coordination number": {"bar": "missed, with an error in a change of 13% (15% among films), against a bar of 10% and 69% for predicting no change", "least_change_taken_as_resolved": "17%"}}}, "density_g_per_cm3": {"mean": 6.54, "standard_error": 0.045, "cells": 6}, "youngs_modulus_gpa": {"mean": 98.133, "standard_error": 4.804, "cells": 6}, "refractive_index": {"mean": 2.066, "standard_error": 0.003, "cells": 4}, "static_dielectric_constant": {"mean": 15.039, "standard_error": 0.384, "cells": 4}, "mean_coordination": {"mean": 4.57, "standard_error": 0.03, "cells": 6}, "mean_bond_length_angstrom": {"mean": 2.013, "standard_error": 0.003, "cells": 6}, "formation_energy_ev_per_atom": {"mean": -2.101, "standard_error": 0.007, "cells": 6}, "reuss_lower_bound_on_youngs_modulus_gpa": 92.666, "neighbours": {"Hf": {"O": {"number": 6.037, "median_distance_angstrom": 2.092}}, "O": {"Hf": {"number": 1.006, "median_distance_angstrom": 2.092}, "Zn": {"number": 2.802, "median_distance_angstrom": 1.985}}, "Zn": {"O": {"number": 4.204, "median_distance_angstrom": 1.985}}}, "notes_on_the_results": {"remarks": ["HSE06's highest filled and lowest empty levels at Γ, which may be a defect's, lie 3.06, 2.95, 3.43, 3.23 eV apart in the cells. It puts the six levels on each side of the gap 1.27 eV further apart, on average, than r²SCAN does.", "No Tauc gap is given, since the fitted line ends below the cells' lowest transitions.", "The cells' own indices are 2.070, 2.058, 2.069, 2.069, and those cells' mean density is 6.578 g/cm³."]}, "run_times": ["r²SCAN response to a field in our DFT code, 4 runs (99 atoms): 33 to 48 s each on one H100."]}